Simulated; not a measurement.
{"subject": "A step of wet etching: the Si–H bond of Si–H on the dimer of a nine-atom cage cut from Si(100) and capped with H, attacked in water by OH⁻, with 3 further water molecules", "context": "The cluster is a free molecule that stands for one site of silicon, with no lattice to hold it. The etchant is met in TMAH, KOH and ammonia baths. Clusters and etchants are crossed systematically, so this needn't be a workable etch, and one step's rate isn't a film's etch rate.", "cluster_smiles": "[SiH2]1[SiH]2[SiH2][SiH]3[SiH2][SiH]1[SiH2][Si:1]3([H:2])[SiH2]2", "etchant_smiles": "[OH-:3]", "numbered_atoms": "1 is the centre, 2 leaves it, and 3 or an atom like it attacks. Protons on N, O, S and halogens are free to move, so the names are of the starting forms.", "total_charge": -1, "method": {"search": "A learned potential (OrbMol-v2), with a correction for the solvent that we fitted to DFT, searched at random for the complexes, intermediates and saddles, with protons passing directly or by way of the other molecules. It kept only paths on which the named etchant breaks the named bond, though a water may bind the centre too, and which leave the cluster's other bonds whole. So an attack by another of the molecules, on another bond or on a capping group may be faster. Most of that search ran on a quicker network that we taught to copy the potential, which then refined the lowest. All structures are closed shells, so no path by way of radicals, or of the solid's own electrons and holes, was searched.", "structures_and_vibrations": "B3LYP-D4 in PySCF, in a C-PCM continuum of water with SMD's radii (but at least 2 Å for metals), then converged the lowest candidates, followed each saddle downhill to both its ends by relaxations in short steps, and gave the vibrations, by differences of its forces. Its basis is def2-SVP on H to F, and def2-TZVP on heavier atoms without the main groups' f functions, with diffuse functions on N, chalcogens and halogens. Every structure, vibration and energy here is from DFT or beyond. ", "energies": "Final energies are single points by PySCF, in the def2-TZVPD basis with density fitting, in SMD's continuum of water at 25 °C, with SMD18's radii for Br and I and at least 2 Å for each metal. Elements past Kr have def2's scalar-relativistic core potentials, and there is no other relativity, no spin–orbit coupling and no counterpoise correction. The second continuum is C-PCM, with 1.2 times the van der Waals radii (1.32 Å for H, and at least 2.4 Å for metals) and no surface tensions. The values in a vacuum are on the same structures. There most ions with two or more negative charges don't bind their last electrons, which only the basis holds in. CCSD(T) is a composite estimate of its basis limit in a vacuum, with ωB97M-V's solvation energy added: Hartree–Fock in quadruple zeta, MP2's correlation extrapolated from triple and quadruple zeta (both by PySCF), and Psi4's DLPNO-CCSD(T) less its local MP2 in triple zeta, with its normal cut-offs, but for a tight one on pairs and looser ones on triples. The bases are jun-cc-pV(n+d)Z for H, B to F and Al to Cl, cc-pwCVnZ for the d block, and aug-cc-pwCVnZ less its highest diffuse shell for the heavier p block, with core potentials from Cu on. The d block's outer cores and the heavier p block's d shells are correlated, and other cores are frozen. On 14 small reactions of ours, the local approximation was 0.014 eV (0.6% of their mean size) from canonical CCSD(T) on average, and at most 0.04 eV (3%), and bound every complex a little too weakly.", "charges_and_bond_orders": "Charges, Wiberg's bond orders (both in intrinsic atomic orbitals) and frontier levels are ωB97M-V's in SMD. Atoms are numbered by their lines in that point's own structure, and angles are in degrees.", "free_energies": "A free energy adds to each method's energy the zero-point and thermal terms of a rigid rotor and harmonic oscillator, with Grimme's free-rotor entropy for soft modes, at 1 mol/L. Each state is the lowest arrangement that was found for it, with no symmetry number or entropy of conformers, so values are for one bond. Changes of conformer and of hydrogen bonds, the moves of protons away from an intermediate's centre or within the reactants' and products' complexes, and a metal's uptake of water are all taken to be fast.", "barriers_and_rates": "The barrier is the largest rise in free energy along the path, from the separate reactants, their complex, or any intermediate that is reached before that rise's top. B3LYP-D4, with estimated thermal terms, judges which minima off the path are so reached. But where such a minimum seemed deep enough to raise the barrier, and its way in lay within about 30 kJ/mol of that top, ωB97M-V at 25 °C settles it for all methods. Every method's barrier is along the path that is lowest by ωB97M-V, which needn't be its own lowest. Rates are Eyring's, with no tunnelling or recrossing. The continuum is that of pure water at 25 °C at every temperature, which is a rough stand-in for a hot or concentrated bath, and its own entropy is counted in the energy. Bringing molecules together costs a gas's entropy here, so a barrier from the separate reactants probably grows too fast with temperature, by roughly 15 kJ/mol in 100 K, and these rates give no reliable activation energy."}, "known_errors": "These calculations missed their check against measurements, in every method. On 31 measured rates of molecules in water, ωB97M-V's barriers are 13 kJ/mol (17%) off on average, which is over a hundredfold in rate. It orders 49 of 53 clearly different pairs of molecules' rates rightly, but its differences are about as far off as the measured ones are large. Against 19 etch rates of Si, Ge and their compounds, each taken as one site's barrier, it's 27 kJ/mol (30%) off, and orders only 16 of 21 clear pairs rightly, so it doesn't predict selectivities. Its 22 activation energies are 30 kJ/mol (51%) too low on average. No molecule tested an oxidation, fluoride's attack on Si, or any bond of Si or Ge but Si–O, and nothing tested HfO₂, ZrO₂, a low-k film or any III–V compound but AlN. For Si–Si and Si–H bonds, ωB97M-V's barriers are 4 kJ/mol (5%) off on average against five etch rates of silicon, in baths with no oxidant. Water's own path also runs in such a bath, so a barrier above water's doesn't mean that this etchant slows the step. In our own tests, three new searches in place of the one, with an earlier and less thorough way of following them up, moved 102 barriers by 4 kJ/mol (6%) on average, 13 of them by over 10, and by at most 26. Converging and vibrating the structures again in a triple-zeta basis on every atom moved 21 smaller cases' barriers by 1.2 kJ/mol (1.4%) on average, and by at most 4. The forces leave out the grid's response. Adding it, on a finer grid, moved 34 structures' free energies by 0.3 kJ/mol on average (0.4% of a typical barrier), and by at most 3.", "separate_reactants": {"about": "The zero of every level is the cluster alone at 1 mol/L, and the etchant together with its waters at 1 mol/L, each in the continuum.", "cluster": {"centre": "Si8", "centre's_charge": 0.04, "centre's_neighbours": [{"atoms": "Si8–H21", "group": "H, which leaves", "length_ang": 1.489, "bond_order": 0.96, "charge": -0.08}, {"atoms": "Si8–Si4", "group": "SiH(Si)(Si)", "length_ang": 2.376, "bond_order": 0.98, "charge": 0.05, "angle_from_the_leaving_atom": 114}, {"atoms": "Si8–Si7", "group": "SiH₂(Si)", "length_ang": 2.353, "bond_order": 0.99, "charge": 0.24, "angle_from_the_leaving_atom": 114}, {"atoms": "Si8–Si9", "group": "SiH₂(Si)", "length_ang": 2.353, "bond_order": 0.99, "charge": 0.24, "angle_from_the_leaving_atom": 114}], "highest_filled_eV": -8.945, "lowest_empty_eV": 0.28}, "etchant_with_its_waters": {"molecules": "OH⁻ + 3 H₂O", "highest_filled_eV": -9.85}}, "mechanism": "associative: the centre takes a new group, and the bond breaks afterwards", "lowest_path_found": [{"point": "the reactants' complex", "molecules": "Si₉H₁₄ + OH⁻ + 3 H₂O", "free_energy_at_25_C_kJ_per_mol": {"ωB97M-V": 29.1, "PBE0-D3(BJ)": 30.6, "r²SCAN-D4": 28.8, "LC-ωPBE-D3(BJ)": 30.1, "ωB97M-V in C-PCM": 37.0}, "energy_without_thermal_terms_by_ωB97M-V_kJ_per_mol": -23.5, "centre": "Si8", "centre's_charge": 0.04, "centre's_neighbours": [{"atoms": "Si8–H9", "group": "H, which leaves", "length_ang": 1.487, "bond_order": 0.96, "charge": -0.07}, {"atoms": "Si8–Si4", "group": "SiH(Si)(Si)", "length_ang": 2.374, "bond_order": 0.98, "charge": 0.04, "angle_from_the_leaving_atom": 114}, {"atoms": "Si8–Si7", "group": "SiH₂(Si)", "length_ang": 2.353, "bond_order": 0.99, "charge": 0.24, "angle_from_the_leaving_atom": 114}, {"atoms": "Si8–Si10", "group": "SiH₂(Si)", "length_ang": 2.354, "bond_order": 0.99, "charge": 0.24, "angle_from_the_leaving_atom": 114}]}, {"point": "saddle 1", "what": "Between the two ends of its descents, Si8–O11 forms.", "unstable_mode_per_cm": "115i", "that_mode_mostly_changes": ["Si8–O11"], "free_energy_at_25_C_kJ_per_mol": {"ωB97M-V": 50.2, "PBE0-D3(BJ)": 55.6, "r²SCAN-D4": 50.5, "LC-ωPBE-D3(BJ)": 59.0, "ωB97M-V in C-PCM": 45.4}, "energy_without_thermal_terms_by_ωB97M-V_kJ_per_mol": -19.6, "centre": "Si8", "centre's_charge": 0.21, "centre's_neighbours": [{"atoms": "Si8–H9", "group": "H, which leaves", "length_ang": 1.484, "bond_order": 0.93, "charge": -0.1}, {"atoms": "Si8–Si4", "group": "SiH(Si)(Si)", "length_ang": 2.361, "bond_order": 0.97, "charge": 0.05, "angle_from_the_leaving_atom": 121}, {"atoms": "Si8–Si7", "group": "SiH₂(Si)", "length_ang": 2.416, "bond_order": 0.88, "charge": 0.13, "angle_from_the_leaving_atom": 101}, {"atoms": "Si8–Si10", "group": "SiH₂(Si)", "length_ang": 2.343, "bond_order": 0.98, "charge": 0.23, "angle_from_the_leaving_atom": 123}, {"atoms": "Si8–O11", "group": "OH", "length_ang": 2.387, "bond_order": 0.14, "charge": -0.91, "hydrogen_bonds_accepted": 2, "angle_from_the_leaving_atom": 80}]}, {"point": "intermediate 1", "what": "an adduct", "molecules": "Si₉H₁₅O⁻ + 3 H₂O", "free_energy_at_25_C_kJ_per_mol": {"ωB97M-V": 27.7, "PBE0-D3(BJ)": 33.7, "r²SCAN-D4": 30.8, "LC-ωPBE-D3(BJ)": 44.6, "ωB97M-V in C-PCM": 22.5}, "energy_without_thermal_terms_by_ωB97M-V_kJ_per_mol": -41.9, "centre": "Si8", "centre's_charge": 0.44, "centre's_neighbours": [{"atoms": "Si8–H9", "group": "H, which leaves", "length_ang": 1.498, "bond_order": 0.88, "charge": -0.15}, {"atoms": "Si8–Si4", "group": "SiH(Si)(Si)", "length_ang": 2.379, "bond_order": 0.93, "charge": 0.01, "angle_from_the_leaving_atom": 123}, {"atoms": "Si8–Si7", "group": "SiH₂(Si)", "length_ang": 2.354, "bond_order": 0.95, "charge": 0.19, "angle_from_the_leaving_atom": 128}, {"atoms": "Si8–Si10", "group": "SiH₂(Si)", "length_ang": 2.585, "bond_order": 0.68, "charge": 0.0, "angle_from_the_leaving_atom": 85}, {"atoms": "Si8–O11", "group": "OH", "length_ang": 1.851, "bond_order": 0.4, "charge": -0.88, "hydrogen_bonds_accepted": 2, "angle_from_the_leaving_atom": 91}]}, {"point": "saddle 2", "what": "Between the two ends of its descents, Si8–H9 breaks.", "unstable_mode_per_cm": "154i", "that_mode_mostly_changes": ["Si8–H9"], "free_energy_at_25_C_kJ_per_mol": {"ωB97M-V": 72.0, "PBE0-D3(BJ)": 70.4, "r²SCAN-D4": 66.1, "LC-ωPBE-D3(BJ)": 81.8, "ωB97M-V in C-PCM": 67.7}, "energy_without_thermal_terms_by_ωB97M-V_kJ_per_mol": 8.4, "centre": "Si8", "centre's_charge": 0.58, "centre's_neighbours": [{"atoms": "Si8–H9", "group": "H, which leaves", "length_ang": 2.253, "bond_order": 0.16, "charge": -0.43}, {"atoms": "Si8–Si4", "group": "SiH(Si)(Si)", "length_ang": 2.355, "bond_order": 0.93, "charge": 0.02, "angle_from_the_leaving_atom": 70}, {"atoms": "Si8–Si7", "group": "SiH₂(Si)", "length_ang": 2.345, "bond_order": 0.93, "charge": 0.18, "angle_from_the_leaving_atom": 75}, {"atoms": "Si8–Si10", "group": "SiH₂(Si)", "length_ang": 2.391, "bond_order": 0.85, "charge": 0.13, "angle_from_the_leaving_atom": 169}, {"atoms": "Si8–O11", "group": "OH", "length_ang": 1.676, "bond_order": 0.74, "charge": -0.91, "hydrogen_bonds_accepted": 0, "angle_from_the_leaving_atom": 87}]}, {"point": "intermediate 2", "what": "an intermediate with the bond broken and a new group on the centre", "molecules": "Si₉H₁₄O + H⁻ + 3 H₂O", "free_energy_at_25_C_kJ_per_mol": {"ωB97M-V": 59.9, "PBE0-D3(BJ)": 57.4, "r²SCAN-D4": 47.7, "LC-ωPBE-D3(BJ)": 66.7, "ωB97M-V in C-PCM": 59.4}, "energy_without_thermal_terms_by_ωB97M-V_kJ_per_mol": 6.1, "centre": "Si8", "centre's_charge": 0.56, "centre's_neighbours": [{"atoms": "Si8–H9", "group": "H, which leaves", "length_ang": 3.41, "bond_order": 0, "charge": -0.49}, {"atoms": "Si8–Si4", "group": "SiH(Si)(Si)", "length_ang": 2.388, "bond_order": 0.92, "charge": -0.01, "angle_from_the_leaving_atom": 97}, {"atoms": "Si8–Si7", "group": "SiH₂(Si)", "length_ang": 2.357, "bond_order": 0.96, "charge": 0.2, "angle_from_the_leaving_atom": 148}, {"atoms": "Si8–Si10", "group": "SiH₂(Si)", "length_ang": 2.363, "bond_order": 0.93, "charge": 0.17, "angle_from_the_leaving_atom": 94}, {"atoms": "Si8–O12", "group": "OH", "length_ang": 1.654, "bond_order": 0.8, "charge": -0.92, "hydrogen_bonds_accepted": 1, "angle_from_the_leaving_atom": 37}]}, {"point": "saddle 3", "what": "Between the two ends of its descents, H28 moves from O11 to H9.", "unstable_mode_per_cm": "1071i", "that_mode_mostly_changes": ["H9–H28", "O11–H28"], "free_energy_at_25_C_kJ_per_mol": {"ωB97M-V": 58.8, "PBE0-D3(BJ)": 53.5, "r²SCAN-D4": 43.6, "LC-ωPBE-D3(BJ)": 66.4, "ωB97M-V in C-PCM": 60.5}, "energy_without_thermal_terms_by_ωB97M-V_kJ_per_mol": 8.3, "note": "By ωB97M-V, with the thermal terms, it lies under a neighbouring minimum, and so is no barrier from that side.", "centre": "Si8", "centre's_charge": 0.6, "centre's_neighbours": [{"atoms": "Si8–H9", "group": "H, which leaves", "length_ang": 3.366, "bond_order": 0, "charge": -0.42}, {"atoms": "Si8–Si4", "group": "SiH(Si)(Si)", "length_ang": 2.394, "bond_order": 0.9, "charge": -0.03, "angle_from_the_leaving_atom": 92}, {"atoms": "Si8–Si7", "group": "SiH₂(Si)", "length_ang": 2.361, "bond_order": 0.95, "charge": 0.19, "angle_from_the_leaving_atom": 149}, {"atoms": "Si8–Si10", "group": "SiH₂(Si)", "length_ang": 2.37, "bond_order": 0.92, "charge": 0.16, "angle_from_the_leaving_atom": 100}, {"atoms": "Si8–O11", "group": "OH", "length_ang": 1.635, "bond_order": 0.85, "charge": -0.99, "hydrogen_bonds_accepted": 0, "angle_from_the_leaving_atom": 36}], "other_changing_bonds": [{"atoms": "H9–H28", "length_ang": 1.083, "bond_order": 0.42}, {"atoms": "O11–H28", "length_ang": 1.164, "bond_order": 0.46}]}, {"point": "the products' complex", "molecules": "Si₉H₁₃O⁻ + H₂ + 3 H₂O", "free_energy_at_25_C_kJ_per_mol": {"ωB97M-V": -59.4, "PBE0-D3(BJ)": -51.6, "r²SCAN-D4": -64.4, "LC-ωPBE-D3(BJ)": -53.2, "ωB97M-V in C-PCM": -61.8}, "energy_without_thermal_terms_by_ωB97M-V_kJ_per_mol": -89.3, "centre": "Si8", "centre's_charge": 0.62, "centre's_neighbours": [{"atoms": "Si8–H9", "group": "H₂, which leaves", "length_ang": 3.462, "bond_order": 0, "charge": 0.0}, {"atoms": "Si8–Si4", "group": "SiH(Si)(Si)", "length_ang": 2.398, "bond_order": 0.9, "charge": -0.03}, {"atoms": "Si8–Si7", "group": "SiH₂(Si)", "length_ang": 2.372, "bond_order": 0.92, "charge": 0.16}, {"atoms": "Si8–Si10", "group": "SiH₂(Si)", "length_ang": 2.372, "bond_order": 0.92, "charge": 0.15}, {"atoms": "Si8–O11", "group": "O", "length_ang": 1.616, "bond_order": 0.92, "charge": -1.0, "hydrogen_bonds_accepted": 3}], "imaginary_modes_counted_as_real_per_cm": ["2i"]}], "barrier": {"at_25_C_kJ_per_mol": {"ωB97M-V": 72.0, "PBE0-D3(BJ)": 70.4, "r²SCAN-D4": 66.1, "LC-ωPBE-D3(BJ)": 81.8, "ωB97M-V in C-PCM": 67.7}, "range_over_the_methods_kJ_per_mol": 15.7, "that_range_as_percent_of_ωB97M-V's_barrier": 22, "by_ωB97M-V_it_runs": "from the separate reactants to saddle 2", "its_parts_by_ωB97M-V_kJ_per_mol": {"energy_in_a_vacuum": -87.9, "the_continuum": 96.3, "zero_point_energy": 5.8, "thermal_enthalpy": -2.5, "minus_T_times_entropy": 60.4}, "the_same_rise_by_the_structures'_B3LYP-D4_kJ_per_mol": 95.0}, "rates": [{"celsius": 25, "barrier_by_ωB97M-V_kJ_per_mol": 72.0, "log10_of_the_rate_per_second_with_1_mol_per_L_of_etchant": {"ωB97M-V": 0.2, "PBE0-D3(BJ)": 0.5, "r²SCAN-D4": 1.2, "LC-ωPBE-D3(BJ)": -1.5, "ωB97M-V in C-PCM": 0.9}, "log10_of_the_dilute_rate_constant_from_the_separate_reactants_by_ωB97M-V_L_per_mol_s": 0.2}, {"celsius": 80, "barrier_by_ωB97M-V_kJ_per_mol": 82.9, "log10_of_the_rate_per_second_with_1_mol_per_L_of_etchant": {"ωB97M-V": 0.6, "PBE0-D3(BJ)": 0.8, "r²SCAN-D4": 1.5, "LC-ωPBE-D3(BJ)": -0.8, "ωB97M-V in C-PCM": 1.2}}], "net_reaction": {"about": "That bond's reaction with the neutral reagent, between separate molecules in the continuum with no explicit water, each at 1 mol/L but for water, which is pure. Against eight measured equilibria, ωB97M-V's net reactions are 28 kJ/mol (109%) too favourable for the four in which HF replaces a borate's OH, and 6 (47%) off on average for the rest.", "smiles": "O + [SiH2]1[SiH]2[SiH2][SiH]3[SiH2][SiH]1[SiH2][SiH]3[SiH2]2 >> O[Si]12[SiH2][SiH]3[SiH2][SiH]([SiH2][SiH]1[SiH2]3)[SiH2]2 + [H][H]", "free_energy_at_25_C_kJ_per_mol": {"ωB97M-V": -37.0, "PBE0-D3(BJ)": -30.8, "r²SCAN-D4": -42.4, "LC-ωPBE-D3(BJ)": -33.1, "CCSD(T)": -34.0, "ωB97M-V in C-PCM": -44.4}, "energy_without_thermal_terms_by_ωB97M-V_kJ_per_mol": -24.1}, "other_saddles_or_held_points": {"about": "These are the structures' own B3LYP-D4 energies, with no thermal terms, above the reactants' complex. None is on the paths above.", "list": [{"between": ["the products' complex", "intermediate 1"], "is_a_saddle": true, "energy_kJ_per_mol": 59.1, "changing_bonds_ang": ["Si–H 2.33", "H–H 1.16", "O–H 1.11"]}]}, "starts_in_the_search": 8477, "series": ["Si–H on cages cut from silicon, in which what changes is the site", "Si–H on the dimer of a nine-atom cage cut from Si(100) and capped with H with each etchant"], "structures_ang": {"the separate cluster": ["Si 0.179 0.973 -2.211", "Si -1.474 -0.580 -1.582", "Si -2.588 0.202 0.332", "Si -0.836 0.200 1.903", "Si 0.384 2.157 1.434", "Si 1.636 1.467 -0.430", "Si 2.528 -0.532 0.420", "Si 0.584 -1.581 1.232", "Si -0.446 -2.489 -0.679", "H 0.963 0.425 -3.353", "H -0.476 2.228 -2.677", "H -2.379 -0.870 -2.729", "H -3.673 -0.747 0.709", "H -3.185 1.555 0.165", "H -1.294 0.101 3.315", "H 1.299 2.521 2.551", "H -0.507 3.316 1.160", "H 2.668 2.452 -0.860", "H 3.221 -1.360 -0.605", "H 3.495 -0.233 1.513", "H 0.843 -2.577 2.307", "H 0.540 -3.127 -1.593", "H -1.480 -3.500 -0.323"], "the reactants' complex": ["Si 1.810 -3.403 0.952", "Si 2.287 -1.715 -0.616", "Si 0.313 -1.085 -1.721", "Si -0.933 -0.203 0.066", "Si -1.775 -2.096 1.184", "Si 0.098 -2.759 2.432", "Si 0.638 -0.702 3.428", "Si 0.680 0.712 1.547", "H 0.458 2.146 1.873", "Si 2.766 0.265 0.552", "O 0.789 2.926 -1.655", "O -1.763 3.239 -2.075", "O -2.525 3.626 0.398", "O -2.403 1.153 -3.509", "H 1.401 -4.646 0.240", "H 3.045 -3.716 1.726", "H 3.377 -2.155 -1.532", "H -0.386 -2.220 -2.382", "H 0.621 -0.059 -2.756", "H -1.993 0.755 -0.336", "H -2.256 -3.137 0.235", "H -2.896 -1.744 2.099", "H -0.179 -3.849 3.410", "H 1.939 -0.712 4.151", "H -0.429 -0.318 4.393", "H 3.831 0.087 1.577", "H 3.198 1.335 -0.387", "H -0.203 3.051 -1.846", "H 1.049 2.153 -2.176", "H -1.922 4.040 -2.594", "H -2.243 3.470 -0.567", "H -2.673 2.738 0.755", "H -1.574 0.853 -3.906", "H -2.147 1.972 -2.960"], "saddle 1": ["Si 3.042 1.738 -1.104", "Si 1.793 -0.222 -1.480", "Si 1.942 -1.478 0.495", "Si 0.724 -0.130 1.988", "Si 2.295 1.493 2.648", "Si 2.250 2.908 0.775", "Si -0.081 3.153 0.628", "Si -0.922 0.887 0.636", "H -2.295 1.110 1.151", "Si -0.471 0.403 -1.612", "O -1.746 -1.352 0.585", "O -4.026 -0.878 -0.566", "O -1.241 -3.458 -0.848", "O -3.539 -2.970 -2.350", "H 2.955 2.619 -2.305", "H 4.481 1.390 -0.927", "H 2.308 -0.928 -2.689", "H 1.378 -2.845 0.336", "H 3.361 -1.630 0.930", "H 0.165 -0.908 3.131", "H 1.860 2.257 3.854", "H 3.629 0.903 2.951", "H 3.046 4.158 0.959", "H -0.495 3.950 1.827", "H -0.464 3.982 -0.556", "H -1.295 -0.665 -2.234", "H -0.591 1.614 -2.475", "H -1.879 -1.624 1.504", "H -3.153 -1.053 -0.063", "H -4.729 -1.031 0.082", "H -0.394 -3.318 -1.295", "H -1.381 -2.627 -0.269", "H -3.836 -2.221 -1.783", "H -2.689 -3.227 -1.922"], "intermediate 1": ["Si 2.071 -2.949 1.050", "Si -0.158 -3.675 1.077", "Si -1.047 -3.560 -1.090", "Si -1.028 -1.243 -1.489", "Si 1.246 -0.828 -1.940", "Si 2.164 -0.754 0.217", "Si 0.689 0.692 1.359", "Si -1.395 0.134 0.416", "H -2.757 0.412 0.973", "Si -1.443 -1.928 1.975", "O -1.450 1.684 -0.594", "O 0.476 3.125 -1.784", "O -1.635 3.888 1.091", "O 0.798 5.031 0.142", "H 2.625 -2.983 2.437", "H 2.949 -3.828 0.223", "H -0.234 -5.058 1.645", "H -2.431 -4.121 -1.088", "H -0.287 -4.294 -2.144", "H -1.856 -0.862 -2.674", "H 1.451 0.470 -2.646", "H 1.875 -1.884 -2.786", "H 3.574 -0.261 0.233", "H 1.184 2.086 1.154", "H 0.749 0.439 2.827", "H -1.096 -1.783 3.435", "H -2.839 -2.501 2.021", "H -2.234 1.736 -1.165", "H 1.225 2.546 -1.987", "H -0.207 2.531 -1.364", "H -0.820 4.377 0.852", "H -1.607 3.095 0.505", "H 0.764 4.373 -0.598", "H 0.686 5.894 -0.284"], "saddle 2": ["Si 2.648 -2.501 -0.754", "Si 3.513 -0.352 -1.196", "Si 2.226 0.605 -2.913", "Si 0.164 0.758 -1.771", "Si -0.757 -1.393 -1.917", "Si 0.368 -2.456 -0.159", "Si 0.321 -0.959 1.641", "Si 0.634 1.074 0.515", "H -1.553 0.609 0.245", "Si 3.022 1.196 0.515", "O 0.155 2.502 1.249", "O -3.475 -0.715 1.071", "O -2.622 2.694 0.996", "O -4.293 1.261 2.808", "H 2.852 -3.352 -1.963", "H 3.426 -3.133 0.351", "H 4.965 -0.484 -1.519", "H 2.185 -0.213 -4.159", "H 2.801 1.935 -3.275", "H -0.722 1.824 -2.318", "H -0.393 -2.039 -3.214", "H -2.237 -1.462 -1.805", "H -0.101 -3.842 0.138", "H -0.895 -1.039 2.491", "H 1.478 -1.290 2.533", "H 3.612 2.500 0.076", "H 3.699 0.841 1.798", "H -0.816 2.660 1.295", "H -4.086 -0.792 0.322", "H -2.681 -0.210 0.697", "H -2.301 1.830 0.591", "H -3.199 2.380 1.725", "H -3.889 1.073 3.668", "H -4.050 0.489 2.237"], "intermediate 2": ["Si 2.931 1.338 -1.941", "Si 2.023 1.842 0.170", "Si 2.462 0.025 1.592", "Si 1.131 -1.642 0.597", "Si 2.462 -2.412 -1.184", "Si 2.114 -0.708 -2.763", "Si -0.234 -0.657 -2.746", "Si -0.699 -0.511 -0.440", "H -2.942 -0.956 2.089", "Si -0.324 1.768 0.057", "O -4.135 0.855 -0.809", "O -2.205 -1.097 -0.090", "O -0.951 -0.331 3.494", "O -3.951 1.362 1.972", "H 4.417 1.277 -1.838", "H 2.595 2.422 -2.906", "H 2.568 3.140 0.660", "H 2.054 0.336 2.988", "H 3.902 -0.356 1.609", "H 0.720 -2.721 1.539", "H 3.889 -2.597 -0.801", "H 1.962 -3.702 -1.737", "H 2.700 -0.999 -4.102", "H -0.761 -1.924 -3.330", "H -0.807 0.479 -3.520", "H -0.870 2.677 -0.989", "H -0.903 2.183 1.366", "H -3.513 0.101 -0.734", "H -4.167 1.180 0.117", "H -2.536 -1.041 0.938", "H -0.441 -1.147 3.609", "H -1.734 -0.604 2.938", "H -3.545 0.451 2.060", "H -3.211 1.968 2.135"], "saddle 3": ["Si -0.520 -0.027 -3.923", "Si -1.954 -0.410 -2.100", "Si -1.007 -2.010 -0.664", "Si 0.915 -0.865 0.055", "Si 2.423 -1.090 -1.737", "Si 1.635 0.569 -3.198", "Si 1.518 2.374 -1.697", "Si 0.322 1.454 0.119", "H -0.260 1.348 3.433", "Si -1.909 1.461 -0.681", "O 0.590 2.213 1.542", "O -2.176 -0.280 3.022", "O 1.437 -0.431 4.147", "O -0.501 -2.448 3.644", "H -1.083 1.061 -4.773", "H -0.437 -1.252 -4.767", "H -3.316 -0.768 -2.587", "H -0.695 -3.303 -1.336", "H -1.948 -2.290 0.456", "H 1.475 -1.386 1.331", "H 3.818 -0.768 -1.322", "H 2.426 -2.456 -2.330", "H 2.523 0.817 -4.370", "H 0.855 3.575 -2.279", "H 2.904 2.767 -1.310", "H -2.284 2.728 -1.372", "H -2.898 1.247 0.417", "H 0.142 1.754 2.513", "H -1.454 0.394 3.137", "H -2.521 -0.125 2.130", "H 0.813 0.290 3.862", "H 2.090 -0.474 3.431", "H -1.185 -1.804 3.356", "H 0.259 -1.863 3.852"], "the products' complex": ["Si -0.694 -2.524 -2.814", "Si -2.069 -2.102 -0.955", "Si -0.954 -2.809 0.986", "Si 0.861 -1.314 1.024", "Si 2.368 -2.239 -0.526", "Si 1.417 -1.525 -2.551", "Si 1.158 0.757 -2.057", "Si 0.077 0.735 0.055", "H -1.254 0.546 3.245", "Si -2.159 0.208 -0.536", "O 0.281 2.061 0.954", "O 1.199 4.245 -0.249", "O 2.040 2.068 2.936", "O -1.824 3.285 1.996", "H -1.344 -1.995 -4.047", "H -0.536 -3.996 -2.997", "H -3.402 -2.742 -1.151", "H -0.531 -4.237 0.944", "H -1.846 -2.636 2.167", "H 1.453 -1.163 2.383", "H 3.733 -1.653 -0.391", "H 2.498 -3.718 -0.410", "H 2.266 -1.803 -3.745", "H 0.397 1.492 -3.108", "H 2.515 1.375 -1.984", "H -2.654 0.980 -1.712", "H -3.119 0.447 0.582", "H 0.524 4.491 -0.898", "H -1.588 -0.133 3.325", "H 0.839 3.420 0.189", "H 1.378 2.068 2.183", "H 2.297 2.996 3.036", "H -1.037 2.799 1.611", "H -2.291 2.614 2.515"]}, "run_times": ["search by a learned potential (OrbMol-v2) plus a model of solvation (34 atoms): 710 s on 32 vCPUs (Intel Xeon).", "convergence of saddles, with the descents to their ends, by B3LYP-D4 in C-PCM water, in PySCF, 4 runs (34 atoms): 1,418 to 2,151 s each on 16 vCPUs (AMD EPYC).", "relaxation of the lowest candidates by B3LYP-D4 in C-PCM water, in PySCF, 6 runs (23 to 34 atoms): 46 to 1,209 s each on 16 vCPUs (AMD EPYC, Intel Xeon).", "vibrations by B3LYP-D4 in C-PCM water, in PySCF, 16 runs (23 to 34 atoms): 396 to 1,664 s each on 32 vCPUs (AMD EPYC, Intel Xeon).", "search by a learned potential (OrbMol-v2) plus a model of solvation, 3 runs (11 to 24 atoms): 33 to 298 s each on 16 vCPUs (AMD EPYC).", "relaxation of the lowest candidates by B3LYP-D4 in C-PCM water, in PySCF, 3 runs (2 to 11 atoms): 12 to 108 s each on 4 vCPUs (AMD EPYC).", "vibrations by B3LYP-D4 in C-PCM water, in PySCF, 3 runs (2 to 11 atoms): 4 to 101 s each on 4 vCPUs (AMD EPYC).", "search by a learned potential (OrbMol-v2) plus a model of solvation, 2 runs (2 to 3 atoms): 10 to 13 s each on 4 vCPUs (AMD EPYC).", "def2-TZVPD single points in PySCF, in four functionals in SMD water, and in ωB97M-V also in C-PCM and a vacuum, 7 runs (34 atoms): 958 to 1,426 s each on 8 vCPUs (AMD EPYC, Intel Xeon).", "def2-TZVPD single points in PySCF, in four functionals in SMD water, and in ωB97M-V also in C-PCM and a vacuum, 5 runs (2 to 24 atoms): 5 to 795 s each on 4 vCPUs (AMD EPYC)."]}